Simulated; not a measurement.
{"formula": "BiS2", "space_group": "C2/m", "property": "vacancy", "of": {"defect": "S vacancy", "site": ["S", "4i", 0.4229, 0, 0.4653], "charge": 0}, "method": {"name": "r²SCAN+rVV10 supercell, relaxed in a fixed cell", "program": "dft", "known_error": "In 25 pure metals the vacancy's energy was 0.3 eV from the measured one on average and up to 1.1 eV off, and five vacancies other than O's in compounds with a gap were 0.2 to 1.1 eV too low; no alloy or metallic compound was checked, and of magnetic compounds only two oxides, whose O vacancies were 0.3 and 0.9 eV too high."}, "notes": ["It is in a supercell of 60 atoms that repeats every 11.4 Å.", "Only the neutral defect was calculated, though in a crystal with a gap a charged one may cost less.", "An element's sites are numbered in the order in which the structure lists them.", "The values leave out spin–orbit coupling.", "The remaining notes are on the crystal's structure and ground state.", "Without spin–orbit coupling, the gap in r²SCAN+rVV10 of a compound of Pb, Bi or Po can be far wider than the real one, as it is in PbTe and Bi₂Te₃.", "With spin–orbit coupling a gap in r²SCAN+rVV10 is usually too narrow, so it needn't be nearer the real one than the gap without."], "caution": "Some of these results are doubtful; see the notes after them.", "values": {"formation_energy_with_its_atom_put_in_its_element_eV": 0.66, "the_same_with_no_atom_moved_eV": 1.37, "element_as": "orthorhombic S₈ (space group Fddd)", "change_of_net_moment_muB": 0.0}, "structure": {"cell": {"a": 15.835, "b": 4.021, "c": 11.403, "beta": 127.46}, "sites": [["Bi", "4i", 0.1053, 0, 0.3844], ["Bi", "4i", 0.203, 0, 0.1047], ["S", "4i", 0.1565, 0, 0.8409], ["S", "4i", 0.2866, 0, 0.6509], ["S", "4i", 0.4229, 0, 0.4653], ["S", "4i", 0.4642, 0, 0.052]], "relaxed_in": "r²SCAN+rVV10", "starting_structure": "a calculated one from the Materials Project"}, "ground_state": {"method": "r²SCAN+rVV10", "program": "dft", "energy_above_hull_meV_per_atom": 11, "magnetic_order": "none"}, "notes_on_the_results": {"notes": ["Of the sites that DFT relaxed, the cheapest is S3.", "Relaxing moves the nearest atom, S, by 0.29 Å inwards.", "The crystal's gap in r²SCAN+rVV10 is 1.30 eV, and the vacancy leaves no level deep in it, and no free electrons or holes.", "A learned potential (PET-OMat) gave DFT its first guesses, and found no other low minimum by pushing the atoms around this vacancy. From the undistorted crystal, DFT reached the same energy. Also relaxed: S4, 0.14 eV higher (its largest move is Bi's 0.25 Å). Further sites were relaxed only with that potential, which puts S1 and S2 higher, though it can misrank them.", "The crystal lies above a mixture that has elemental S, so S's chemical potential in it may be above the element's, which would raise the energy by as much."]}, "run_times": {"this_property": ["The learned potential PET-OMat, relaxations of a supercell with a vacancy (59 atoms, 4 defect positions): 22 s on 16 vCPUs (Intel Xeon).", "r²SCAN+rVV10 relaxation in a fixed cell, 3 runs (4 k-points): from 26 s (60 atoms, 7 steps) to 41 s (59 atoms, 5 steps) on 16 vCPUs (AMD EPYC), summing to 96 s.", "r²SCAN+rVV10 relaxation in a fixed cell (59 atoms, 4 k-points, 8 steps): 93 s on 4 vCPUs (Intel Xeon 6975P-C).", "r²SCAN+rVV10 single point, 6 runs (59 atoms): from 19 s to 29 s (both of those: 4 k-points, spin-polarised) on 16 vCPUs (AMD EPYC), summing to 2.3 min.", "r²SCAN+rVV10 single point, 6 runs: from 6 s (12 atoms, 60 k-points) to 92 s (59 atoms, 4 k-points, spin-polarised) on 4 vCPUs, summing to 3.6 min.", "Together these used 89 vCPU-minutes.", "Its runs, timed or not, include those on the perfect crystal, but not any shared ones behind its element's energy."]}}